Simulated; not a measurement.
{"formula": "HgPuO2(TeO3)2", "space_group": "C2/m", "property": "band gap", "method": {"name": "HSE06, without phonons or spin–orbit coupling", "program": "dft", "known_error": "We have no test on such magnets, and in our tests on four magnetic dioxides of actinides HSE06 missed the measured gap by 0.3 eV on average."}, "notes": ["Whether the gap is direct is judged in the zone of the magnetic cell, which is twice as large as the crystal's primitive cell and folds its bands.", "Spin–orbit coupling, which is left out, splits a partly filled f shell, and may change this gap markedly.", "The remaining notes are on the crystal's structure and ground state.", "A partly filled 5f shell has several states in r²SCAN, and a calculation can end in one that is up to 0.1 eV per atom above the lowest, with another gap and another ranking of the magnetic orders.", "r²SCAN puts the filled 5f levels of plutonium too high and the empty ones too low, so the real gap may be much wider than r²SCAN's, as it was by 1.5 to 2 eV in our tests of three dioxides.", "r²SCAN+rVV10 can choose the wrong magnetic order, or give one to a crystal that really has none."], "caution": "The crystal's structure or ground state is in some doubt; see the notes after the results.", "structure": {"cell": {"a": 12.564, "b": 5.912, "c": 5.436, "beta": 111.64}, "sites": [["Hg", "2a", 0, 0, 0], ["Pu", "2d", 0, 0.5, 0.5], ["Te", "4i", 0.2141, 0, 0.7028], ["O", "4i", 0.1612, 0, 0.9875], ["O", "4i", 0.4361, 0, 0.152], ["O", "8j", 0.1233, 0.2284, 0.4848]], "relaxed_in": "r²SCAN+rVV10", "starting_structure": "a calculated one from the Alexandria database"}, "values": {"band_gap_eV": 2.89, "gap_type": "indirect", "least_direct_gap_eV": 3.14, "band_gap_with_spin_orbit_eV": null}, "ground_state": {"method": "r²SCAN+rVV10", "program": "dft", "energy_above_hull_meV_per_atom": 66, "band_gap_eV": 1.63, "band_gap_with_spin_orbit_eV": 1.45, "magnetic_order": "antiferromagnetic", "kind_of_order_is_decided_in_this_method": false}, "notes_on_the_results": {"notes": ["HSE06 with spin–orbit coupling isn't set up here for magnets. The change that the coupling makes in r²SCAN+rVV10 would leave a gap of 2.71 eV, but what it does to this partly filled shell there needn't hold in HSE06.", "The remaining notes are on the crystal's structure and ground state.", "The ground state's moments on plutonium are the spins alone, without the orbital moments that spin–orbit coupling brings. The real moments on plutonium, and their order, may be quite different, or they may vanish.", "The magnetic order is undecided, since the lowest states are too close to rank with confidence.", "The gap depends on the order: in r²SCAN+rVV10 and on the same k-points, another state, with a net moment of 2.0 μB per formula unit, has a gap that is 0.07 eV narrower."]}, "run_times": {"this_property": ["HSE06 single point with band energies, 2 runs (24 atoms, 24 k-points, bands at 4 k-points, spin-polarised): 8.1 to 8.4 min each on 16 vCPUs.", "PBEsol+U single point, 2 runs (24 atoms, 12 k-points, spin-polarised): 16 to 31 s each on 4 vCPUs (AMD EPYC).", "PBEsol+U single point (24 atoms, 12 k-points, spin-polarised): 62 s on 16 vCPUs (Intel Xeon).", "PBEsol+U search for the lowest filling of the orbitals (24 atoms, 12 k-points, spin-polarised, light settings): 87 s on 4 vCPUs (AMD EPYC).", "Together these used 4.8 vCPU-hours."]}}